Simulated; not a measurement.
{"formula": "BaSrAg2P2", "space_group": "P-3m1", "property": "electronic permittivity and Born charges", "method": {"name": "HSE06 perturbation theory, with the ions held, on the structure from r²SCAN+rVV10", "program": "dft", "known_error": "In our tests of HSE06 on 19 crystals without moments, the electronic permittivity was typically 2% from the measured one, and at worst 35% too low."}, "notes": ["The indices and the reflectance, at normal incidence, hold well below the gap and above the vibrations, and the polarisability is by Clausius and Mossotti's relation. A single permittivity is a mean over directions, and the single index and the reflectance follow from the mean electronic permittivity. The principal indices are listed lowest first, and the birefringence is their spread.", "Tensors have x along a and y in the plane of a and b, and a Born tensor is that of the atom at its site's listed position, with a row for each direction of the field.", "The structure's stability wasn't tested in HSE06."], "caution": "Some of these results are doubtful; see the notes after them.", "values": {"electronic_permittivity": 9.83, "refractive_index": 3.14, "principal_refractive_indices": [2.791, 3.294, 3.294], "birefringence": 0.503, "reflectance_below_the_gap": 0.267, "electronic_polarisability_Å3_per_formula_unit": 26.0, "electronic_permittivity_tensor": [[10.8, 0, 0], [0, 10.8, 0], [0, 0, 7.79]], "born_charges_e": [{"site": "Ba", "mean": 2.74, "tensor": [[2.45, 0, 0], [0, 2.45, 0], [0, 0, 3.32]]}, {"site": "Sr", "mean": 2.48, "tensor": [[2.36, 0, 0], [0, 2.36, 0], [0, 0, 2.72]]}, {"site": "Ag", "mean": 0.58, "tensor": [[0.91, 0, 0], [0, 0.91, 0], [0, 0, -0.08]]}, {"site": "P", "mean": -3.19, "tensor": [[-3.32, 0, 0], [0, -3.32, 0], [0, 0, -2.94]]}]}, "structure": {"cell": {"a": 4.438, "c": 8.542}, "sites": [["Ba", "1a", 0, 0, 0], ["Sr", "1b", 0, 0, 0.5], ["Ag", "2d", "1/3", "2/3", 0.2653], ["P", "2d", "1/3", "2/3", 0.7391]], "relaxed_in": "r²SCAN+rVV10", "starting_structure": "a calculated one from the Open Quantum Materials Database"}, "ground_state": {"method": "r²SCAN+rVV10", "program": "dft", "energy_above_hull_meV_per_atom": 0, "magnetic_order": "none"}, "notes_on_the_results": {"notes": ["Where the gap without exact exchange is narrow or closed, as it is here, HSE06's electronic permittivity can be far off.", "The remaining notes are on the crystal's structure and ground state.", "In r²SCAN+rVV10, a gap as narrow as this crystal's is often half the real one, or less."]}, "run_times": {"this_property": ["HSE06 single point (6 atoms, 75 k-points): 8 s on 16 vCPUs (AMD EPYC).", "HSE06 DFPT permittivity and Born charges with their ground state (6 atoms, 75 k-points, 1,536-point k-mesh for the field's response in a reduced basis, 18-point k-mesh for the exact exchange in that response): 10 min on 32 vCPUs (Intel Xeon).", "Together these used 5.5 vCPU-hours."]}}